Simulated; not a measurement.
{"material": "amorphous Sc₀.₆Sn₀.₄O₁.₇ on GaN", "family": "amorphous insulators on GaN and silicon carbide", "design": {"channel": "GaN", "host": "Sc", "guest": "Sn", "share": 0.4, "nitrogen": 0}, "what": "one periodic stack of amorphous Sc₀.₆Sn₀.₄O₁.₇ and GaN(0001), with two interfaces", "formula": "Ga120Sc24Sn16H18N120O77", "method": "Quenched from the melt with the learned potential PET-MAD, and partly relaxed in r²SCAN with the channel's inner planes held. The barriers use this stack's line-up, HSE06 edges for the channel, and dielectric-dependent PBE0 edges for the vibrating glass. The channel is two mirrored halves, whose backs are capped with hydrogen and face each other across a gap.", "check_against_measurements": {"summary": "Barriers for holes were compared with 18 photoemission values from three groups, mostly of simple oxides on GaN. A change of insulator within one group's values was 0.63 eV off, against 1.03 eV for predicting no change, but among the metal oxides alone it was hardly better than predicting no change. Barriers for electrons failed the same check (1.6 eV off, no better than no change), and oxynitrides, the interface's own dipole and the other properties are unchecked.", "properties": {"barrier for holes": {"bar": "missed, with an error in a change of 0.63 eV, where 0.5 was allowed and predicting no change gives 1.03", "least_change_taken_as_resolved": "0.65 eV"}}, "failed": {"barrier for electrons": "an error in a change of 1.63 eV, against a bar of 0.50 and 1.60 for predicting no change"}}, "known_limit": "Against 12 measured cases on GaN and SiC, ten of this method's conduction edges were within about 0.8 eV, as often high as low. MgO's was about 3 eV too low, and that of an oxide of Al and Ti 1.5 eV too high. So a change in the barrier for electrons between insulators was no better than predicting none.", "caveats": ["By our own rule, a cell is partly crystallised if its cations' strongest Bragg peak is over half a perfect crystal's. Glassy ones have 0.15 to 0.4 of it, and some lie between.", "The hybrid's gaps of these glasses can miss those of real films by about 2 eV either way. Silica's is 9.9 eV against a measured 8.9 (Afanas'ev and Stesmans, 2000), and MgO's barriers on GaN are 2.3 eV for holes and 0.1 for electrons, against a measured 1.2 and 2.8 (Supardan and colleagues, 2019)."], "quench_ps": 14.4, "partly_crystallised": false, "strongest_bragg_peak_of_the_cations": 0.359, "barriers_ev": {"electrons": 0.222, "holes": 1.269}, "r2scan_gap_at_one_k_point_ev": 2.373, "largest_force_left_ev_angstrom": 0.073, "structure_from_learned_potential": {"lattice_angstrom": [[9.567, 5.524, 0.0], [-9.567, 5.524, 0.0], [0.0, 0.0, 44.282]], "sites_fractional": [["Ga", 0.9947, 0.4932, 0.6317], ["Ga", 0.1707, 0.8332, 0.6316], ["Ga", 0.9992, 0.9983, 0.6326], ["Ga", 0.1676, 0.3352, 0.6333], ["Ga", 0.3325, 0.6649, 0.6338], ["Ga", 0.3358, 0.1649, 0.6355], ["Ga", 0.4986, 0.4982, 0.6337], ["Ga", 0.6614, 0.8297, 0.6357], ["Ga", 0.5043, 0.0013, 0.6331], ["Ga", 0.6645, 0.3336, 0.6336], ["Ga", 0.8336, 0.6636, 0.6326], ["Ga", 0.8341, 0.164, 0.635], ["N", 0.1643, 0.6627, 0.6191], ["N", 0.3367, 0.001, 0.6188], ["N", 0.1686, 0.1658, 0.6203], ["N", 0.3338, 0.4996, 0.6186], ["N", 0.4979, 0.8317, 0.6189], ["N", 0.4973, 0.3317, 0.6191], ["N", 0.6672, 0.666, 0.6201], ["N", 0.83, 0.9942, 0.6196], ["N", 0.6705, 0.1694, 0.6196], ["N", 0.8311, 0.4982, 0.6181], ["N", 0.0008, 0.832, 0.6192], ["N", 0.9982, 0.3283, 0.6183], ["Ga", 0.1668, 0.6659, 0.5749], ["Ga", 0.3345, 0.0011, 0.575], ["Ga", 0.1677, 0.1669, 0.5756], ["Ga", 0.3334, 0.4999, 0.575], ["Ga", 0.4999, 0.833, 0.5752], ["Ga", 0.4994, 0.333, 0.5753], ["Ga", 0.6665, 0.6669, 0.5756], ["Ga", 0.8322, 0.999, 0.5755], ["Ga", 0.6678, 0.1674, 0.5754], ["Ga", 0.8328, 0.4995, 0.5745], ["Ga", 0.9999, 0.8332, 0.5748], ["Ga", 0.9994, 0.3319, 0.5748], ["N", 0.0, 0.5, 0.5605], ["N", 0.1667, 0.8333, 0.5605], ["N", 0.0, 0.0, 0.5605], ["N", 0.1667, 0.3333, 0.5605], ["N", 0.3333, 0.6667, 0.5605], ["N", 0.3333, 0.1667, 0.5605], ["N", 0.5, 0.5, 0.5605], ["N", 0.6667, 0.8333, 0.5605], ["N", 0.5, 0.0, 0.5605], ["N", 0.6667, 0.3333, 0.5605], ["N", 0.8333, 0.6667, 0.5605], ["N", 0.8333, 0.1667, 0.5605], ["Ga", 0.0, 0.5, 0.5163], ["Ga", 0.1667, 0.8333, 0.5163], ["Ga", 0.0, 0.0, 0.5163], ["Ga", 0.1667, 0.3333, 0.5163], ["Ga", 0.3333, 0.6667, 0.5163], ["Ga", 0.3333, 0.1667, 0.5163], ["Ga", 0.5, 0.5, 0.5163], ["Ga", 0.6667, 0.8333, 0.5163], ["Ga", 0.5, 0.0, 0.5163], ["Ga", 0.6667, 0.3333, 0.5163], ["Ga", 0.8333, 0.6667, 0.5163], ["Ga", 0.8333, 0.1667, 0.5163], ["N", 0.1667, 0.6667, 0.5019], ["N", 0.3333, 1.0, 0.5019], ["N", 0.1667, 0.1667, 0.5019], ["N", 0.3333, 0.5, 0.5019], ["N", 0.5, 0.8333, 0.5019], ["N", 0.5, 0.3333, 0.5019], ["N", 0.6667, 0.6667, 0.5019], ["N", 0.8333, 1.0, 0.5019], ["N", 0.6667, 0.1667, 0.5019], ["N", 0.8333, 0.5, 0.5019], ["N", 0.0, 0.8333, 0.5019], ["N", 1.0, 0.3333, 0.5019], ["Ga", 0.1667, 0.6667, 0.4577], ["Ga", 0.3333, 1.0, 0.4577], ["Ga", 0.1667, 0.1667, 0.4577], ["Ga", 0.3333, 0.5, 0.4577], ["Ga", 0.5, 0.8333, 0.4577], ["Ga", 0.5, 0.3333, 0.4577], ["Ga", 0.6667, 0.6667, 0.4577], ["Ga", 0.8333, 1.0, 0.4577], ["Ga", 0.6667, 0.1667, 0.4577], ["Ga", 0.8333, 0.5, 0.4577], ["Ga", 0.0, 0.8333, 0.4577], ["Ga", 1.0, 0.3333, 0.4577], ["N", 0.0, 0.5, 0.4432], ["N", 0.1667, 0.8333, 0.4432], ["N", 0.0, 0.0, 0.4432], ["N", 0.1667, 0.3333, 0.4432], ["N", 0.3333, 0.6667, 0.4432], ["N", 0.3333, 0.1667, 0.4432], ["N", 0.5, 0.5, 0.4432], ["N", 0.6667, 0.8333, 0.4432], ["N", 0.5, 0.0, 0.4432], ["N", 0.6667, 0.3333, 0.4432], ["N", 0.8333, 0.6667, 0.4432], ["N", 0.8333, 0.1667, 0.4432], ["Ga", 0.0, 0.5, 0.399], ["Ga", 0.1667, 0.8333, 0.399], ["Ga", 0.0, 0.0, 0.399], ["Ga", 0.1667, 0.3333, 0.399], ["Ga", 0.3333, 0.6667, 0.399], ["Ga", 0.3333, 0.1667, 0.399], ["Ga", 0.5, 0.5, 0.399], ["Ga", 0.6667, 0.8333, 0.399], ["Ga", 0.5, 0.0, 0.399], ["Ga", 0.6667, 0.3333, 0.399], ["Ga", 0.8333, 0.6667, 0.399], ["Ga", 0.8333, 0.1667, 0.399], ["N", 0.1667, 0.6667, 0.3846], ["N", 0.3333, 1.0, 0.3846], ["N", 0.1667, 0.1667, 0.3846], ["N", 0.3333, 0.5, 0.3846], ["N", 0.5, 0.8333, 0.3846], ["N", 0.5, 0.3333, 0.3846], ["N", 0.6667, 0.6667, 0.3846], ["N", 0.8333, 1.0, 0.3846], ["N", 0.6667, 0.1667, 0.3846], ["N", 0.8333, 0.5, 0.3846], ["N", 0.0, 0.8333, 0.3846], ["N", 1.0, 0.3333, 0.3846], ["H", 0.3333, 1.0, 0.3615], ["H", 0.1667, 0.1667, 0.3615], ["H", 0.3333, 0.5, 0.3615], ["H", 0.5, 0.8333, 0.3615], ["H", 0.6667, 0.6667, 0.3615], ["H", 0.6667, 0.1667, 0.3615], ["H", 0.8333, 0.5, 0.3615], ["H", 0.0, 0.8333, 0.3615], ["H", 1.0, 0.3333, 0.3615], ["Ga", 0.999, 0.4986, 0.0009], ["Ga", 0.1677, 0.8358, 0.0034], ["Ga", 0.0014, 0.0015, 0.9988], ["Ga", 0.1669, 0.3321, 0.998], ["Ga", 0.3326, 0.667, 0.0011], ["Ga", 0.3339, 0.1633, 0.9996], ["Ga", 0.5012, 0.5007, 0.9994], ["Ga", 0.669, 0.8319, 0.0003], ["Ga", 0.5044, 0.9992, 0.0002], ["Ga", 0.6646, 0.3315, 0.9986], ["Ga", 0.8326, 0.6638, 0.9998], ["Ga", 0.834, 0.1691, 0.9989], ["N", 0.1655, 0.6656, 0.0152], ["N", 0.3386, 0.9996, 0.0155], ["N", 0.1687, 0.1677, 0.0139], ["N", 0.3325, 0.4988, 0.0137], ["N", 0.5016, 0.8317, 0.0143], ["N", 0.4993, 0.3333, 0.0135], ["N", 0.6664, 0.6655, 0.0148], ["N", 0.8343, 0.0016, 0.0135], ["N", 0.6682, 0.1671, 0.0145], ["N", 0.8314, 0.4963, 0.0145], ["N", 0.9976, 0.8339, 0.0146], ["N", 0.0025, 0.3334, 0.0142], ["Ga", 0.1664, 0.6661, 0.0591], ["Ga", 0.3348, 0.0007, 0.0591], ["Ga", 0.1671, 0.1671, 0.058], ["Ga", 0.333, 0.4991, 0.0581], ["Ga", 0.5005, 0.8334, 0.0586], ["Ga", 0.5002, 0.3334, 0.0579], ["Ga", 0.6665, 0.6664, 0.0586], ["Ga", 0.8339, 0.0007, 0.058], ["Ga", 0.6673, 0.1672, 0.0583], ["Ga", 0.8327, 0.4992, 0.0584], ["Ga", 0.9988, 0.8336, 0.0586], ["Ga", 0.0006, 0.3331, 0.0582], ["N", 0.0, 0.5, 0.0731], ["N", 0.1667, 0.8333, 0.0731], ["N", 0.0, 0.0, 0.0731], ["N", 0.1667, 0.3333, 0.0731], ["N", 0.3333, 0.6667, 0.0731], ["N", 0.3333, 0.1667, 0.0731], ["N", 0.5, 0.5, 0.0731], ["N", 0.6667, 0.8333, 0.0731], ["N", 0.5, 0.0, 0.0731], ["N", 0.6667, 0.3333, 0.0731], ["N", 0.8333, 0.6667, 0.0731], ["N", 0.8333, 0.1667, 0.0731], ["Ga", 0.0, 0.5, 0.1173], ["Ga", 0.1667, 0.8333, 0.1173], ["Ga", 0.0, 0.0, 0.1173], ["Ga", 0.1667, 0.3333, 0.1173], ["Ga", 0.3333, 0.6667, 0.1173], ["Ga", 0.3333, 0.1667, 0.1173], ["Ga", 0.5, 0.5, 0.1173], ["Ga", 0.6667, 0.8333, 0.1173], ["Ga", 0.5, 0.0, 0.1173], ["Ga", 0.6667, 0.3333, 0.1173], ["Ga", 0.8333, 0.6667, 0.1173], ["Ga", 0.8333, 0.1667, 0.1173], ["N", 0.1667, 0.6667, 0.1318], ["N", 0.3333, 1.0, 0.1318], ["N", 0.1667, 0.1667, 0.1318], ["N", 0.3333, 0.5, 0.1318], ["N", 0.5, 0.8333, 0.1318], ["N", 0.5, 0.3333, 0.1318], ["N", 0.6667, 0.6667, 0.1318], ["N", 0.8333, 1.0, 0.1318], ["N", 0.6667, 0.1667, 0.1318], ["N", 0.8333, 0.5, 0.1318], ["N", 0.0, 0.8333, 0.1318], ["N", 1.0, 0.3333, 0.1318], ["Ga", 0.1667, 0.6667, 0.176], ["Ga", 0.3333, 1.0, 0.176], ["Ga", 0.1667, 0.1667, 0.176], ["Ga", 0.3333, 0.5, 0.176], ["Ga", 0.5, 0.8333, 0.176], ["Ga", 0.5, 0.3333, 0.176], ["Ga", 0.6667, 0.6667, 0.176], ["Ga", 0.8333, 1.0, 0.176], ["Ga", 0.6667, 0.1667, 0.176], ["Ga", 0.8333, 0.5, 0.176], ["Ga", 0.0, 0.8333, 0.176], ["Ga", 1.0, 0.3333, 0.176], ["N", 0.0, 0.5, 0.1904], ["N", 0.1667, 0.8333, 0.1904], ["N", 0.0, 0.0, 0.1904], ["N", 0.1667, 0.3333, 0.1904], ["N", 0.3333, 0.6667, 0.1904], ["N", 0.3333, 0.1667, 0.1904], ["N", 0.5, 0.5, 0.1904], ["N", 0.6667, 0.8333, 0.1904], ["N", 0.5, 0.0, 0.1904], ["N", 0.6667, 0.3333, 0.1904], ["N", 0.8333, 0.6667, 0.1904], ["N", 0.8333, 0.1667, 0.1904], ["Ga", 0.0, 0.5, 0.2346], ["Ga", 0.1667, 0.8333, 0.2346], ["Ga", 0.0, 0.0, 0.2346], ["Ga", 0.1667, 0.3333, 0.2346], ["Ga", 0.3333, 0.6667, 0.2346], ["Ga", 0.3333, 0.1667, 0.2346], ["Ga", 0.5, 0.5, 0.2346], ["Ga", 0.6667, 0.8333, 0.2346], ["Ga", 0.5, 0.0, 0.2346], ["Ga", 0.6667, 0.3333, 0.2346], ["Ga", 0.8333, 0.6667, 0.2346], ["Ga", 0.8333, 0.1667, 0.2346], ["N", 0.1667, 0.6667, 0.2491], ["N", 0.3333, 1.0, 0.2491], ["N", 0.1667, 0.1667, 0.2491], ["N", 0.3333, 0.5, 0.2491], ["N", 0.5, 0.8333, 0.2491], ["N", 0.5, 0.3333, 0.2491], ["N", 0.6667, 0.6667, 0.2491], ["N", 0.8333, 1.0, 0.2491], ["N", 0.6667, 0.1667, 0.2491], ["N", 0.8333, 0.5, 0.2491], ["N", 0.0, 0.8333, 0.2491], ["N", 1.0, 0.3333, 0.2491], ["H", 0.3333, 1.0, 0.2721], ["H", 0.1667, 0.1667, 0.2721], ["H", 0.3333, 0.5, 0.2721], ["H", 0.5, 0.8333, 0.2721], ["H", 0.6667, 0.6667, 0.2721], ["H", 0.6667, 0.1667, 0.2721], ["H", 0.8333, 0.5, 0.2721], ["H", 0.0, 0.8333, 0.2721], ["H", 1.0, 0.3333, 0.2721], ["O", 0.4913, 0.4978, 0.6755], ["O", 0.52, 0.014, 0.6745], ["O", 0.4333, 0.9053, 0.9053], ["Sc", 0.5173, 0.6411, 0.7685], ["O", 0.8547, 0.498, 0.9029], ["Sn", 0.5051, 0.6031, 0.87], ["O", 0.687, 0.7936, 0.8522], ["O", 0.3473, 0.4924, 0.7905], ["Sc", 0.4927, 0.1386, 0.9325], ["O", 0.8938, 0.0815, 0.8462], ["O", 0.0662, 0.4553, 0.8341], ["O", 0.335, 0.9348, 0.8418], ["Sc", 0.9444, 0.6807, 0.8826], ["O", 0.8554, 0.1961, 0.9575], ["Sc", 0.4969, 0.352, 0.7055], ["O", 0.0626, 0.2937, 0.7841], ["Sc", 0.893, 0.456, 0.82], ["O", 0.8033, 0.0295, 0.7859], ["Sc", 0.7777, 0.1621, 0.8715], ["O", 0.5531, 0.5423, 0.8313], ["Sn", 0.0136, 0.8357, 0.6964], ["O", 0.035, 0.3327, 0.7268], ["O", 0.6137, 0.5278, 0.8953], ["O", 0.8635, 0.6648, 0.6751], ["O", 0.1835, 0.8535, 0.6734], ["O", 0.2068, 0.5945, 0.9035], ["O", 0.6119, 0.0178, 0.8477], ["Sc", 0.8831, 0.2176, 0.7604], ["O", 0.4243, 0.1637, 0.7359], ["O", 0.6736, 0.823, 0.958], ["O", 0.9689, 0.294, 0.8982], ["O", 0.7033, 0.1605, 0.7334], ["O", 0.9696, 0.4648, 0.6728], ["Sn", 0.2623, 0.1924, 0.8728], ["Sc", 0.7716, 0.6833, 0.8247], ["Sc", 0.253, 0.5842, 0.8101], ["O", 0.5412, 0.0588, 0.7888], ["O", 0.0255, 0.9927, 0.7792], ["O", 0.318, 0.6665, 0.9588], ["Sc", 0.161, 0.9894, 0.9336], ["O", 0.822, 0.3465, 0.7809], ["Sn", 0.4747, 0.6423, 0.7016], ["O", 0.2119, 0.3064, 0.8434], ["O", 0.3245, 0.1045, 0.9036], ["O", 0.1765, 0.1915, 0.7262], ["Sc", 0.0582, 0.7268, 0.7608], ["Sc", 0.1415, 0.4208, 0.8725], ["O", 0.1353, 0.7971, 0.9058], ["Sc", 0.4125, 0.3524, 0.8145], ["Sn", 0.6205, 0.2437, 0.7617], ["Sn", 0.0159, 0.1721, 0.6984], ["O", 0.8139, 0.6392, 0.9594], ["O", 0.4335, 0.9066, 0.728], ["Sc", 0.6735, 0.3914, 0.8759], ["Sc", 0.995, 0.1741, 0.9331], ["O", 0.0072, 0.9955, 0.6756], ["O", 0.3634, 0.1659, 0.6772], ["Sc", 0.8282, 0.3497, 0.9328], ["Sn", 0.8322, 0.4858, 0.6995], ["O", 0.9035, 0.78, 0.735], ["Sc", 0.6556, 0.9887, 0.7068], ["Sn", 0.8733, 0.9354, 0.8767], ["O", 0.0226, 0.0266, 0.9573], ["Sn", 0.291, 0.7853, 0.8745], ["Sn", 0.2185, 0.0779, 0.757], ["Sc", 0.1394, 0.5143, 0.7021], ["O", 0.1045, 0.7034, 0.851], ["O", 0.8627, 0.0411, 0.7274], ["O", 0.3023, 0.5701, 0.7311], ["O", 0.7132, 0.743, 0.787], ["O", 0.013, 0.6038, 0.7229], ["O", 0.5239, 0.6974, 0.9112], ["O", 0.625, 0.8146, 0.6767], ["O", 0.3501, 0.6466, 0.8534], ["O", 0.956, 0.6951, 0.7996], ["Sc", 0.5233, 0.1277, 0.8303], ["O", 0.6526, 0.3052, 0.9571], ["O", 0.1706, 0.3379, 0.9551], ["O", 0.1971, 0.6792, 0.7799], ["O", 0.1652, 0.8361, 0.9619], ["O", 0.6622, 0.2208, 0.902], ["O", 0.9447, 0.8299, 0.8495], ["O", 0.0697, 0.0814, 0.8978], ["O", 0.8507, 0.7847, 0.9058], ["O", 0.5429, 0.2963, 0.7968], ["O", 0.1729, 0.0641, 0.8354], ["O", 0.2665, 0.2367, 0.7834], ["Sn", 0.6809, 0.6552, 0.9334], ["O", 0.8065, 0.5473, 0.8474], ["Sc", 0.6562, 0.9186, 0.8175], ["Sn", 0.1539, 0.676, 0.9391], ["O", 0.3226, 0.4216, 0.8929], ["O", 0.4592, 0.2669, 0.8536], ["O", 0.8339, 0.1311, 0.6758], ["O", 0.3331, 0.127, 0.9593], ["O", 0.1763, 0.92, 0.7267], ["Sc", 0.0577, 0.1509, 0.8122], ["Sc", 0.3902, 0.8725, 0.7719], ["Sc", 0.3319, 0.5072, 0.9347], ["O", 0.609, 0.7912, 0.7347], ["O", 0.6823, 0.4121, 0.7314], ["O", 0.6607, 0.3671, 0.6744], ["O", 0.1516, 0.3411, 0.6745], ["O", 0.3179, 0.6438, 0.6751], ["O", 0.4745, 0.487, 0.7346], ["Sc", 0.2256, 0.3702, 0.7538], ["O", 0.7662, 0.007, 0.9047], ["O", 0.2291, 0.9256, 0.7829], ["Sn", 0.3629, 0.0019, 0.7001], ["O", 0.9999, 0.5063, 0.9584], ["Sn", 0.1301, 0.8692, 0.8251], ["Sn", 0.8349, 0.8952, 0.7579], ["Sn", 0.5832, 0.8943, 0.9284], ["O", 0.5325, 0.0027, 0.9581], ["O", 0.739, 0.2898, 0.8441], ["O", 0.4738, 0.7736, 0.7951], ["O", 0.4981, 0.5193, 0.9573]]}, "structure_after_r2scan": {"lattice_angstrom": [[9.567, 5.524, 0.0], [-9.567, 5.524, 0.0], [0.0, 0.0, 44.282]], "sites_fractional": [["Ga", 0.994, 0.4938, 0.6318], ["Ga", 0.1699, 0.8343, 0.6319], ["Ga", 0.9985, 0.9995, 0.633], ["Ga", 0.1667, 0.3364, 0.6335], ["Ga", 0.3319, 0.6657, 0.6339], ["Ga", 0.3352, 0.1663, 0.6353], ["Ga", 0.4978, 0.4991, 0.6335], ["Ga", 0.6607, 0.8305, 0.6358], ["Ga", 0.5031, 0.0021, 0.6333], ["Ga", 0.6638, 0.3345, 0.6336], ["Ga", 0.8329, 0.6646, 0.6327], ["Ga", 0.8327, 0.1647, 0.6349], ["N", 0.1637, 0.6638, 0.6194], ["N", 0.3358, 0.002, 0.6189], ["N", 0.1677, 0.1669, 0.6204], ["N", 0.3329, 0.5005, 0.6187], ["N", 0.4975, 0.8328, 0.6191], ["N", 0.497, 0.3327, 0.6191], ["N", 0.6667, 0.667, 0.6201], ["N", 0.8295, 0.9952, 0.6198], ["N", 0.6694, 0.1701, 0.6197], ["N", 0.8306, 0.4993, 0.6182], ["N", 0.0002, 0.8333, 0.6194], ["N", 0.9974, 0.3292, 0.6184], ["Ga", 0.1667, 0.6661, 0.575], ["Ga", 0.3345, 0.0012, 0.575], ["Ga", 0.1675, 0.1672, 0.5757], ["Ga", 0.3332, 0.5, 0.575], ["Ga", 0.4998, 0.8333, 0.5753], ["Ga", 0.4994, 0.3332, 0.5752], ["Ga", 0.6665, 0.6672, 0.5756], ["Ga", 0.8321, 0.9991, 0.5756], ["Ga", 0.6677, 0.1675, 0.5754], ["Ga", 0.8327, 0.4997, 0.5746], ["Ga", 0.9999, 0.8335, 0.5749], ["Ga", 0.9994, 0.3321, 0.5749], ["N", 0.0, 0.5, 0.5605], ["N", 0.1667, 0.8333, 0.5605], ["N", 0.0, 0.0, 0.5605], ["N", 0.1667, 0.3333, 0.5605], ["N", 0.3333, 0.6667, 0.5605], ["N", 0.3333, 0.1667, 0.5605], ["N", 0.5, 0.5, 0.5605], ["N", 0.6667, 0.8333, 0.5605], ["N", 0.5, 0.0, 0.5605], ["N", 0.6667, 0.3333, 0.5605], ["N", 0.8333, 0.6667, 0.5605], ["N", 0.8333, 0.1667, 0.5605], ["Ga", 0.0, 0.5, 0.5163], ["Ga", 0.1667, 0.8333, 0.5163], ["Ga", 0.0, 0.0, 0.5163], ["Ga", 0.1667, 0.3333, 0.5163], ["Ga", 0.3333, 0.6667, 0.5163], ["Ga", 0.3333, 0.1667, 0.5163], ["Ga", 0.5, 0.5, 0.5163], ["Ga", 0.6667, 0.8333, 0.5163], ["Ga", 0.5, 0.0, 0.5163], ["Ga", 0.6667, 0.3333, 0.5163], ["Ga", 0.8333, 0.6667, 0.5163], ["Ga", 0.8333, 0.1667, 0.5163], ["N", 0.1667, 0.6667, 0.5019], ["N", 0.3333, 1.0, 0.5019], ["N", 0.1667, 0.1667, 0.5019], ["N", 0.3333, 0.5, 0.5019], ["N", 0.5, 0.8333, 0.5019], ["N", 0.5, 0.3333, 0.5019], ["N", 0.6667, 0.6667, 0.5019], ["N", 0.8333, 1.0, 0.5019], ["N", 0.6667, 0.1667, 0.5019], ["N", 0.8333, 0.5, 0.5019], ["N", 0.0, 0.8333, 0.5019], ["N", 1.0, 0.3333, 0.5019], ["Ga", 0.1667, 0.6667, 0.4577], ["Ga", 0.3333, 1.0, 0.4577], ["Ga", 0.1667, 0.1667, 0.4577], ["Ga", 0.3333, 0.5, 0.4577], ["Ga", 0.5, 0.8333, 0.4577], ["Ga", 0.5, 0.3333, 0.4577], ["Ga", 0.6667, 0.6667, 0.4577], ["Ga", 0.8333, 1.0, 0.4577], ["Ga", 0.6667, 0.1667, 0.4577], ["Ga", 0.8333, 0.5, 0.4577], ["Ga", 0.0, 0.8333, 0.4577], ["Ga", 1.0, 0.3333, 0.4577], ["N", 0.0, 0.5, 0.4432], ["N", 0.1667, 0.8333, 0.4432], ["N", 0.0, 0.0, 0.4432], ["N", 0.1667, 0.3333, 0.4432], ["N", 0.3333, 0.6667, 0.4432], ["N", 0.3333, 0.1667, 0.4432], ["N", 0.5, 0.5, 0.4432], ["N", 0.6667, 0.8333, 0.4432], ["N", 0.5, 0.0, 0.4432], ["N", 0.6667, 0.3333, 0.4432], ["N", 0.8333, 0.6667, 0.4432], ["N", 0.8333, 0.1667, 0.4432], ["Ga", 0.0, 0.5, 0.399], ["Ga", 0.1667, 0.8333, 0.399], ["Ga", 0.0, 0.0, 0.399], ["Ga", 0.1667, 0.3333, 0.399], ["Ga", 0.3333, 0.6667, 0.399], ["Ga", 0.3333, 0.1667, 0.399], ["Ga", 0.5, 0.5, 0.399], ["Ga", 0.6667, 0.8333, 0.399], ["Ga", 0.5, 0.0, 0.399], ["Ga", 0.6667, 0.3333, 0.399], ["Ga", 0.8333, 0.6667, 0.399], ["Ga", 0.8333, 0.1667, 0.399], ["N", 0.1667, 0.6667, 0.3846], ["N", 0.3333, 1.0, 0.3846], ["N", 0.1667, 0.1667, 0.3846], ["N", 0.3333, 0.5, 0.3846], ["N", 0.5, 0.8333, 0.3846], ["N", 0.5, 0.3333, 0.3846], ["N", 0.6667, 0.6667, 0.3846], ["N", 0.8333, 1.0, 0.3846], ["N", 0.6667, 0.1667, 0.3846], ["N", 0.8333, 0.5, 0.3846], ["N", 0.0, 0.8333, 0.3846], ["N", 1.0, 0.3333, 0.3846], ["H", 0.3333, 1.0, 0.3615], ["H", 0.1667, 0.1667, 0.3615], ["H", 0.3333, 0.5, 0.3615], ["H", 0.5, 0.8333, 0.3615], ["H", 0.6667, 0.6667, 0.3615], ["H", 0.6667, 0.1667, 0.3615], ["H", 0.8333, 0.5, 0.3615], ["H", 0.0, 0.8333, 0.3615], ["H", 1.0, 0.3333, 0.3615], ["Ga", 0.9994, 0.4999, 0.001], ["Ga", 0.1677, 0.8368, 0.0034], ["Ga", 0.0019, 0.003, 0.9988], ["Ga", 0.1675, 0.3335, 0.9981], ["Ga", 0.3326, 0.6684, 0.0012], ["Ga", 0.3344, 0.1638, 0.9998], ["Ga", 0.5015, 0.5023, 0.9994], ["Ga", 0.6695, 0.8333, 0.0004], ["Ga", 0.5049, 0.0004, 0.0003], ["Ga", 0.6648, 0.3323, 0.9986], ["Ga", 0.8324, 0.6647, 1.0], ["Ga", 0.8345, 0.1706, 0.9989], ["N", 0.1657, 0.6669, 0.0153], ["N", 0.339, 0.0003, 0.0156], ["N", 0.1695, 0.169, 0.0139], ["N", 0.333, 0.5003, 0.0136], ["N", 0.502, 0.8328, 0.0143], ["N", 0.4998, 0.3347, 0.0134], ["N", 0.6666, 0.6669, 0.0149], ["N", 0.8348, 0.003, 0.0135], ["N", 0.6687, 0.1682, 0.0145], ["N", 0.8318, 0.4974, 0.0145], ["N", 0.9977, 0.8351, 0.0146], ["N", 0.0032, 0.3348, 0.0142], ["Ga", 0.1663, 0.6662, 0.0592], ["Ga", 0.3349, 0.0007, 0.0591], ["Ga", 0.1672, 0.1673, 0.058], ["Ga", 0.333, 0.4992, 0.0581], ["Ga", 0.5005, 0.8336, 0.0586], ["Ga", 0.5002, 0.3336, 0.0579], ["Ga", 0.6665, 0.6665, 0.0586], ["Ga", 0.8339, 0.0009, 0.058], ["Ga", 0.6674, 0.1673, 0.0583], ["Ga", 0.8327, 0.4993, 0.0584], ["Ga", 0.9987, 0.8337, 0.0586], ["Ga", 0.0007, 0.3333, 0.0582], ["N", 0.0, 0.5, 0.0731], ["N", 0.1667, 0.8333, 0.0731], ["N", 0.0, 0.0, 0.0731], ["N", 0.1667, 0.3333, 0.0731], ["N", 0.3333, 0.6667, 0.0731], ["N", 0.3333, 0.1667, 0.0731], ["N", 0.5, 0.5, 0.0731], ["N", 0.6667, 0.8333, 0.0731], ["N", 0.5, 0.0, 0.0731], ["N", 0.6667, 0.3333, 0.0731], ["N", 0.8333, 0.6667, 0.0731], ["N", 0.8333, 0.1667, 0.0731], ["Ga", 0.0, 0.5, 0.1173], ["Ga", 0.1667, 0.8333, 0.1173], ["Ga", 0.0, 0.0, 0.1173], ["Ga", 0.1667, 0.3333, 0.1173], ["Ga", 0.3333, 0.6667, 0.1173], ["Ga", 0.3333, 0.1667, 0.1173], ["Ga", 0.5, 0.5, 0.1173], ["Ga", 0.6667, 0.8333, 0.1173], ["Ga", 0.5, 0.0, 0.1173], ["Ga", 0.6667, 0.3333, 0.1173], ["Ga", 0.8333, 0.6667, 0.1173], ["Ga", 0.8333, 0.1667, 0.1173], ["N", 0.1667, 0.6667, 0.1318], ["N", 0.3333, 1.0, 0.1318], ["N", 0.1667, 0.1667, 0.1318], ["N", 0.3333, 0.5, 0.1318], ["N", 0.5, 0.8333, 0.1318], ["N", 0.5, 0.3333, 0.1318], ["N", 0.6667, 0.6667, 0.1318], ["N", 0.8333, 1.0, 0.1318], ["N", 0.6667, 0.1667, 0.1318], ["N", 0.8333, 0.5, 0.1318], ["N", 0.0, 0.8333, 0.1318], ["N", 1.0, 0.3333, 0.1318], ["Ga", 0.1667, 0.6667, 0.176], ["Ga", 0.3333, 1.0, 0.176], ["Ga", 0.1667, 0.1667, 0.176], ["Ga", 0.3333, 0.5, 0.176], ["Ga", 0.5, 0.8333, 0.176], ["Ga", 0.5, 0.3333, 0.176], ["Ga", 0.6667, 0.6667, 0.176], ["Ga", 0.8333, 1.0, 0.176], ["Ga", 0.6667, 0.1667, 0.176], ["Ga", 0.8333, 0.5, 0.176], ["Ga", 0.0, 0.8333, 0.176], ["Ga", 1.0, 0.3333, 0.176], ["N", 0.0, 0.5, 0.1904], ["N", 0.1667, 0.8333, 0.1904], ["N", 0.0, 0.0, 0.1904], ["N", 0.1667, 0.3333, 0.1904], ["N", 0.3333, 0.6667, 0.1904], ["N", 0.3333, 0.1667, 0.1904], ["N", 0.5, 0.5, 0.1904], ["N", 0.6667, 0.8333, 0.1904], ["N", 0.5, 0.0, 0.1904], ["N", 0.6667, 0.3333, 0.1904], ["N", 0.8333, 0.6667, 0.1904], ["N", 0.8333, 0.1667, 0.1904], ["Ga", 0.0, 0.5, 0.2346], ["Ga", 0.1667, 0.8333, 0.2346], ["Ga", 0.0, 0.0, 0.2346], ["Ga", 0.1667, 0.3333, 0.2346], ["Ga", 0.3333, 0.6667, 0.2346], ["Ga", 0.3333, 0.1667, 0.2346], ["Ga", 0.5, 0.5, 0.2346], ["Ga", 0.6667, 0.8333, 0.2346], ["Ga", 0.5, 0.0, 0.2346], ["Ga", 0.6667, 0.3333, 0.2346], ["Ga", 0.8333, 0.6667, 0.2346], ["Ga", 0.8333, 0.1667, 0.2346], ["N", 0.1667, 0.6667, 0.2491], ["N", 0.3333, 1.0, 0.2491], ["N", 0.1667, 0.1667, 0.2491], ["N", 0.3333, 0.5, 0.2491], ["N", 0.5, 0.8333, 0.2491], ["N", 0.5, 0.3333, 0.2491], ["N", 0.6667, 0.6667, 0.2491], ["N", 0.8333, 1.0, 0.2491], ["N", 0.6667, 0.1667, 0.2491], ["N", 0.8333, 0.5, 0.2491], ["N", 0.0, 0.8333, 0.2491], ["N", 1.0, 0.3333, 0.2491], ["H", 0.3333, 1.0, 0.2721], ["H", 0.1667, 0.1667, 0.2721], ["H", 0.3333, 0.5, 0.2721], ["H", 0.5, 0.8333, 0.2721], ["H", 0.6667, 0.6667, 0.2721], ["H", 0.6667, 0.1667, 0.2721], ["H", 0.8333, 0.5, 0.2721], ["H", 0.0, 0.8333, 0.2721], ["H", 1.0, 0.3333, 0.2721], ["O", 0.4893, 0.4996, 0.6752], ["O", 0.5163, 0.0163, 0.6747], ["O", 0.4339, 0.9101, 0.9055], ["Sc", 0.5124, 0.6457, 0.7678], ["O", 0.854, 0.5016, 0.903], ["Sn", 0.5047, 0.6078, 0.8703], ["O", 0.6856, 0.7966, 0.8528], ["O", 0.3437, 0.4967, 0.7907], ["Sc", 0.4922, 0.1392, 0.9323], ["O", 0.8925, 0.0838, 0.8463], ["O", 0.0691, 0.4628, 0.834], ["O", 0.334, 0.9385, 0.8418], ["Sc", 0.9434, 0.6843, 0.8826], ["O", 0.8559, 0.1981, 0.9575], ["Sc", 0.4981, 0.3574, 0.7051], ["O", 0.0538, 0.2924, 0.7845], ["Sc", 0.8931, 0.4596, 0.8201], ["O", 0.7945, 0.0298, 0.7858], ["Sc", 0.777, 0.1656, 0.8714], ["O", 0.5509, 0.5455, 0.8319], ["Sn", 0.0109, 0.8368, 0.6967], ["O", 0.0302, 0.3374, 0.727], ["O", 0.6145, 0.5331, 0.8954], ["O", 0.8611, 0.6665, 0.6753], ["O", 0.1817, 0.8572, 0.6737], ["O", 0.2062, 0.5993, 0.9035], ["O", 0.6111, 0.0225, 0.8474], ["Sc", 0.8759, 0.2182, 0.7604], ["O", 0.4208, 0.1697, 0.736], ["O", 0.6738, 0.826, 0.958], ["O", 0.9695, 0.2983, 0.8982], ["O", 0.6973, 0.1632, 0.7336], ["O", 0.9698, 0.4687, 0.6731], ["Sn", 0.2613, 0.1942, 0.8727], ["Sc", 0.7696, 0.6859, 0.8247], ["Sc", 0.258, 0.5977, 0.8104], ["O", 0.5359, 0.0654, 0.7886], ["O", 0.02, 0.9956, 0.7792], ["O", 0.3163, 0.669, 0.9589], ["Sc", 0.1607, 0.9918, 0.9336], ["O", 0.8176, 0.3489, 0.7812], ["Sn", 0.4747, 0.6448, 0.7016], ["O", 0.2098, 0.308, 0.8437], ["O", 0.3233, 0.1075, 0.9037], ["O", 0.1711, 0.1965, 0.7268], ["Sc", 0.055, 0.7324, 0.7609], ["Sc", 0.1413, 0.4253, 0.8722], ["O", 0.1361, 0.8013, 0.9059], ["Sc", 0.4092, 0.3569, 0.8146], ["Sn", 0.6166, 0.2495, 0.7616], ["Sn", 0.0118, 0.175, 0.6985], ["O", 0.8116, 0.6402, 0.9596], ["O", 0.428, 0.9105, 0.7278], ["Sc", 0.6732, 0.3955, 0.876], ["Sc", 0.9964, 0.1782, 0.9331], ["O", 0.0051, 0.9979, 0.6762], ["O", 0.3624, 0.1703, 0.6772], ["Sc", 0.828, 0.3518, 0.9328], ["Sn", 0.8319, 0.4891, 0.6994], ["O", 0.8998, 0.7857, 0.7351], ["Sc", 0.6509, 0.9924, 0.7068], ["Sn", 0.8732, 0.9391, 0.8769], ["O", 0.0236, 0.0304, 0.9574], ["Sn", 0.2907, 0.791, 0.8747], ["Sn", 0.2136, 0.0826, 0.7569], ["Sc", 0.1398, 0.5184, 0.7019], ["O", 0.1041, 0.7088, 0.8512], ["O", 0.8586, 0.0459, 0.7277], ["O", 0.3011, 0.571, 0.7315], ["O", 0.7075, 0.7469, 0.7873], ["O", 0.0126, 0.6142, 0.7222], ["O", 0.5239, 0.702, 0.9114], ["O", 0.6235, 0.816, 0.677], ["O", 0.3526, 0.6549, 0.8539], ["O", 0.9538, 0.699, 0.7999], ["Sc", 0.5224, 0.1325, 0.8303], ["O", 0.6526, 0.3058, 0.9572], ["O", 0.1712, 0.3413, 0.9552], ["O", 0.1943, 0.6859, 0.7799], ["O", 0.1627, 0.8367, 0.962], ["O", 0.6624, 0.2241, 0.902], ["O", 0.9429, 0.8335, 0.8495], ["O", 0.0694, 0.0845, 0.8978], ["O", 0.8515, 0.7893, 0.9062], ["O", 0.542, 0.3043, 0.797], ["O", 0.172, 0.0668, 0.8356], ["O", 0.2612, 0.2403, 0.7838], ["Sn", 0.6812, 0.6595, 0.9334], ["O", 0.8063, 0.5514, 0.8476], ["Sc", 0.6523, 0.9178, 0.8177], ["Sn", 0.1523, 0.6777, 0.939], ["O", 0.324, 0.4291, 0.8927], ["O", 0.4584, 0.2701, 0.8539], ["O", 0.8314, 0.1348, 0.6759], ["O", 0.3336, 0.1263, 0.9595], ["O", 0.1736, 0.9263, 0.7268], ["Sc", 0.0554, 0.1534, 0.8126], ["Sc", 0.3869, 0.8796, 0.7718], ["Sc", 0.3314, 0.5116, 0.9347], ["O", 0.6066, 0.7999, 0.7349], ["O", 0.6827, 0.4169, 0.7313], ["O", 0.6607, 0.3687, 0.6745], ["O", 0.1487, 0.3433, 0.6747], ["O", 0.3179, 0.6458, 0.6753], ["O", 0.4839, 0.5, 0.7337], ["Sc", 0.2152, 0.372, 0.7548], ["O", 0.766, 0.0106, 0.9047], ["O", 0.2256, 0.9316, 0.783], ["Sn", 0.3596, 0.0071, 0.7001], ["O", 0.9992, 0.5082, 0.9585], ["Sn", 0.1283, 0.8727, 0.8251], ["Sn", 0.8288, 0.8981, 0.7577], ["Sn", 0.584, 0.8978, 0.9284], ["O", 0.5336, 0.0048, 0.9582], ["O", 0.7399, 0.2947, 0.8445], ["O", 0.4675, 0.7774, 0.7953], ["O", 0.4976, 0.5236, 0.9574]]}, "definitions": "The barrier for holes is the channel's valence edge less the insulator's, and that for electrons is the insulator's conduction edge less the channel's. By our own rule, the glass's valence edge passes over one filled level for every 20 anions, which in oxides usually puts it 0.2 to 0.7 eV under the highest, and with nitrogen can put it further. Its conduction edge passes over up to as many empty levels that are spread over fewer than ten atoms.", "run_times": ["r²SCAN and HSE06 on the channel's crystal (4 atoms): 11 s on 16 vCPUs (Intel Xeon).", "melt, quench and vibrations of the glass with PET-MAD, 6 runs (108 atoms): 2,103 to 2,204 s each on 4 vCPUs (AMD EPYC).", "r²SCAN relaxation of the glass in the DFT code, 6 runs (108 atoms): 97 to 537 s each on 16 vCPUs (AMD EPYC).", "levels of the glass in the DFT code, once with HSE06 and twice with dielectric-dependent PBE0, 6 runs (108 atoms): 332 to 601 s each on 16 vCPUs (AMD EPYC, Intel Xeon).", "melt and quench of the insulator on the channel with PET-MAD, 10 runs (285 atoms): 939 to 1,798 s each on 16 vCPUs (AMD EPYC, Intel Xeon).", "r²SCAN relaxation of the stack in the DFT code, 10 runs (375 atoms): 354 to 692 s each on 16 vCPUs (AMD EPYC, Intel Xeon)."]}